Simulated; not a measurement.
{"formula": "CsBaHgBr5", "space_group": "C2/c", "property": "relaxed structure and formation energy", "method": {"name": "r²SCAN+rVV10", "program": "dft"}, "notes": ["A learned potential took the relaxation's first steps, and DFT finished it. No distortion of lower symmetry was looked for, except any that an order of spins or orbitals brings, so the crystal may be unstable against one.", "The values with spin–orbit coupling rest on a further run, with no atom moved. All the others leave it out.", "The hull is built from a list of measured and predicted phases of these elements, in the same method. Most of those were relaxed by a learned potential and then loosely by DFT, which in a few left the potential's cell as it was.", "A label such as Br1 counts that element's sites, in the structure's order.", "The formation energy is relative to bcc Cs, bcc Ba, solid Hg and solid Br₂.", "Our list of phases has no other structure of this formula, so none was compared.", "The gap of a halide in r²SCAN+rVV10 is typically 25 to 35% too narrow, by our tests.", "With spin–orbit coupling a gap in r²SCAN+rVV10 is usually too narrow, so it needn't be nearer the real one than the gap without."], "structure": {"cell": {"a": 9.903, "b": 13.64, "c": 10.738, "beta": 112.03}, "sites": [["Cs", "4e", 0, 0.3611, 0.25], ["Ba", "4a", 0, 0, 0], ["Hg", "4e", 0, 0.6829, 0.25], ["Br", "4e", 0, 0.1081, 0.25], ["Br", "8f", 0.1274, 0.2154, 0.617], ["Br", "8f", 0.171, 0.4268, 0.9553]], "relaxed_in": "r²SCAN+rVV10", "before_relaxation": {"source": "a calculated one from the Alexandria database", "space_group": "C2/c", "cell": {"a": 10.359, "b": 13.905, "c": 11.373, "beta": 113.56}, "sites": [["Cs", "4e", 0, 0.3501, 0.25], ["Ba", "4a", 0, 0, 0], ["Hg", "4e", 0, 0.6834, 0.25], ["Br", "4e", 0, 0.0958, 0.25], ["Br", "8f", 0.1202, 0.2133, 0.6224], ["Br", "8f", 0.173, 0.434, 0.9362]]}}, "values": {"formation_energy_eV_per_atom": -1.595, "energy_above_hull_meV_per_atom": 105, "cohesive_energy_eV_per_atom": 2.99, "band_gap_eV": 3.0, "gap_is_direct": true, "least_direct_gap_eV": 3.0, "density_g_per_cm3": 4.3, "volume_Å3_per_atom": 42.01, "magnetic_order": "none", "formation_energy_with_spin_orbit_eV_per_atom": -1.593, "band_gap_with_spin_orbit_eV": 2.88, "least_direct_gap_with_spin_orbit_eV": 2.88, "dimensions_of_bonding": 3, "is_polar": false, "nearest_neighbours_Å": {"Hg–Br": 2.63, "Ba–Br": 3.06, "Cs–Br": 3.45}, "neighbours": {"Cs": "9 Br (5 at 3.45 to 3.65 and 4 at 4.16 to 4.21 Å)", "Ba": "6 Br (2 at 3.06, 2 at 3.26 and 2 at 3.27 Å) [BaBr₆ octahedron, angles 77 to 103°]", "Hg": "4 Br (2 at 2.63 and 2 at 2.68 Å) [HgBr₄ tetrahedron, angles 98 to 117°]", "Br1": "2 Ba at 3.06 Å (122° apart) and 1 Cs at 3.45 Å", "Br2": "1 Hg at 2.63 Å, 1 Ba at 3.26 Å and 2 Cs at 3.58 and 4.16 Å", "Br3": "1 Hg at 2.68 Å, 1 Ba at 3.27 Å and 2 Cs at 3.65 and 4.21 Å"}, "lowest_mixture_of_other_formulas": [{"formula": "CsHgBr3", "space_group": "C2/c", "share_of_atoms": 0.625, "formation_energy_eV_per_atom": -1.186, "structure_is_from": "the Materials Project"}, {"formula": "BaBr2", "space_group": "Pnma", "share_of_atoms": 0.375, "formation_energy_eV_per_atom": -2.556, "structure_is_from": "the Materials Project"}], "energy_above_that_mixture_meV_per_atom": 105}, "notes_on_the_results": {"notes": ["Through its 6 Br, Ba shares corners with 2 Ba (Ba–Br–Ba 122°) and 4 Hg. Through its 4 Br, Hg shares corners with 4 Ba. That count leaves out Cs.", "No moments survive from a start with parallel spins.", "The band gap is direct, at Γ."], "on_the_method": {"known_error": "On compounds with a large volume per atom in our tests, it missed measured formation enthalpies by 0.06 eV per atom and volumes by 1.7% on average. Its competing phases and elements may have used any of our builds. Put on one zero, their energies agreed within 0.13 meV per atom in nine of ten, but about one magnetic run in fifty ended in another state."}}, "run_times": {"relaxation_and_ground_state": ["The learned potential PET-MAD, first guess at the structure, which DFT may not use (16 atoms): 19 s on 4 vCPUs (AMD EPYC).", "r²SCAN+rVV10 single point (16 atoms, 16 k-points, spin-polarised): 14 s on 16 vCPUs (Intel Xeon).", "r²SCAN+rVV10 single point (16 atoms, 12 k-points): 24 s on 4 vCPUs (Intel Xeon).", "r²SCAN+rVV10 relaxation, 2 runs (16 atoms): 31 s (63 k-points, 2 steps) and 32 s (16 k-points, 7 steps) on 16 vCPUs (Intel Xeon).", "r²SCAN+rVV10 single point with band energies, 2 runs (16 atoms, 18 k-points): 12 s (bands at 13 k-points) and 18 s (bands at 56 k-points) on 16 vCPUs (Intel Xeon).", "r²SCAN+rVV10+SOC single point with band energies, 2 runs (16 atoms, 12 k-points): 25 s (bands at 10 k-points) and 33 s (with a search for the band edges over many further k-points) on 16 vCPUs (Intel Xeon).", "Together these used 47 vCPU-minutes."]}}